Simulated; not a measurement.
{"formula": "Hf4AlSi", "space_group": "I422", "property": "optical response and colour of a metal", "method": {"name": "r²SCAN", "program": "dft", "known_error": "In our tests on 21 metals, its reflectance near 633 nm missed the measured one by 4 percentage points in the median, but by 19 to 28 in copper, TiN and AuAl₂, and in an earlier test by 38 in VN."}, "notes": ["The spectrum is that of independent particles, without local fields or spin–orbit coupling. The free electrons' damping isn't calculated, but taken as 0.1 eV. The transitions between bands are smeared by 0.1 eV, and their lifetimes, which would smooth peaks and dips, are left out.", "A reflectance is a flat surface's at normal incidence, and the colour is that of its mirror reflection in daylight. They and ε are means over polarisations. The film is free-standing and has that mean ε, and the sunlight is AM1.5G. The sphere is far smaller than the wavelength, and a value for a range is a mean over photon energy. The dip is the lowest clear local minimum from 390 to 750 nm, and its place is only rough.", "The lowest plasmon is taken as the first energy at which ε₁ rises through zero with an ε₂ under 2, or under 5 if that zero is sharp. The strongest peak of energy loss can lie far higher. Over 8 eV ε₁ often grazes zero, so the plasmon can be many eV wide, and another zero could have counted. Its energy hasn't been tested against measurement."], "values": {"unscreened_plasma_energy_of_free_electrons_eV": 3.27, "least_unscreened_plasma_energy_over_polarisations_eV": 2.91, "polarisation_of_plasmon_and_onset": "along c", "lowest_plasmon_eV": 17.26, "interband_onset_eV": null, "reflectance_percent": {"450 nm": 48, "550 nm": 46, "633 nm": 47, "650 nm": 47}, "permittivity_at_633_nm": {"ε1": 4.2, "ε2": 16}, "dip_in_reflectance": {"wavelength_nm": 510, "reflectance_percent": 45}, "interband_ε2": {"0.5 eV": 65, "0.75 eV": 30, "1 eV": 28, "1.25 eV": 23, "1.5 eV": 18, "2 eV": 16, "3 eV": 16, "5 eV": 7.2}, "colour_CIELAB": {"L*": 73, "a*": 2, "b*": -2, "C*": 3}, "sunlight_absorbed_by_an_opaque_piece_percent": 47, "daylight_through_a_10_nm_film_percent": 28, "width_of_hyperbolic_range_eV": 0.0, "absorption_of_a_small_sphere_in_water_um2_per_um3": {"400 to 700 nm": 14, "700 to 1350 nm": 6.2}, "mean_interband_ε2_from_800_to_2500_nm": 30}, "structure": {"cell": {"a": 6.671, "c": 5.217}, "sites": [["Hf", "8j", 0.1541, 0.6541, 0.25], ["Al", "2a", 0, 0, 0], ["Si", "2b", 0, 0, 0.5]], "relaxed_in": "r²SCAN", "starting_structure": "a calculated one from the Materials Project"}, "ground_state": {"method": "r²SCAN", "program": "dft", "energy_above_hull_meV_per_atom": 10, "magnetic_order": "none"}, "notes_on_the_results": {"notes": ["The free electrons' plasma energy is 3.27 eV (2.9 across c and 3.9 along c). The plasmon is given for light polarised along c, where the crystal conducts best. That polarisation's ε₁ first rises through zero at 1.89 eV, but with an ε₂ of 12 that is too damped to count as a plasmon. The lowest zero that is sharp, or has little loss, is the plasmon at 17.26 eV.", "Up to 8 eV, the mean ε₂ of the transitions between bands has a local peak of 11 at 6.4 eV. For light polarised along c, the ε₂ of the transitions between bands is already over 1 at 0.3 eV, the lowest energy that is looked at, so no onset is given. A clear window, in which it stays under 1 just above the plasmon, is looked for only where the plasmon lies under 5 eV.", "The absorption of a small sphere of it in water has no strong, clear peak between 0.5 and 5 eV, but rises to 51 μm² per μm³ by 5 eV. The sphere's plasmon needs ε₁ near −3.5 and a small ε₂.", "From 0.74 eV to 1.88 eV, ε₁ is negative for one polarisation and positive for another, and that is the widest of several such stretches. But to count as hyperbolic it has to be larger in size than ε₂ in both, and no such range is 0.05 eV wide. Within that stretch it comes nearest at 1.48 eV, where ε is 6.2 + 21i across c and −8.9 + 14i along c."]}, "run_times": {"this_property": ["r²SCAN single point with independent-particle optics (6 atoms, 500 k-points, 250-point k-mesh for the optics, 111 bands, k·p interpolation between the k-points): 78 s on 4 vCPUs (AMD EPYC)."]}}